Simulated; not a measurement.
{"formula": "Mo3Te2Se4", "space_group": "P3m1", "property": "Raman spectrum", "method": {"name": "harmonic modes at Γ, from force constants by displacements in r²SCAN+rVV10, and Born charges and Raman tensors by perturbation theory in r²SCAN, with Placzek's formula for a powder's areas at 532 nm and 300 K, off resonance", "program": "The DFT code, with our own scripts for the modes, their symmetries and their areas", "known_error": "In our tests on 40 insulators, half of 110 measured Raman lines were met within 1.4%, and nine in ten within 7%."}, "notes": ["Strongest means of largest area. Widths aren't calculated, and a narrow line may stand taller.", "Only a few kinds of bond are examined in naming a mode's motion, so it may also stretch others.", "Polar modes are given at their transverse frequencies, with only the Raman area that is scattered within about 15 cm⁻¹ of those. Their longitudinal and oblique waves scatter at other frequencies, and are left out of the lines, the total and the shares.", "Stability away from Γ wasn't calculated.", "The values leave out spin–orbit coupling.", "The remaining notes are on the crystal's structure and ground state.", "Without spin–orbit coupling, a narrow gap in r²SCAN+rVV10 of a compound of Sb, Te, Hg or Tl can be too wide as well as too narrow."], "caution": "Some of these results are doubtful; see the notes after them.", "values": {"lines_allowed_by_symmetry": 16, "strongest_line_cm-1": null, "strongest_line_percent_of_area": null, "strongest_line_efficiency_1e-9_per_cm_per_sr": null, "total_efficiency_1e-9_per_cm_per_sr": null, "lines": [{"frequency_cm-1": 4, "symmetry": "E", "area_percent_of_strongest": null, "kinetic_energy_and_motion": "Se 35%, Mo 33%, Te 32%"}, {"frequency_cm-1": 21, "symmetry": "E", "area_percent_of_strongest": null, "kinetic_energy_and_motion": "Se 53%, Mo 36%"}, {"frequency_cm-1": 30, "symmetry": "A1", "area_percent_of_strongest": null, "kinetic_energy_and_motion": "Te 40%, Mo 32%, Se 28%"}, {"frequency_cm-1": 37, "symmetry": "A1", "area_percent_of_strongest": null, "kinetic_energy_and_motion": "Se 59%, Mo 38%"}, {"frequency_cm-1": 120, "symmetry": "E", "area_percent_of_strongest": null, "kinetic_energy_and_motion": "Te 100%"}, {"frequency_cm-1": 164, "symmetry": "E", "area_percent_of_strongest": null, "kinetic_energy_and_motion": "Se 100%"}, {"frequency_cm-1": 165, "symmetry": "E", "area_percent_of_strongest": null, "kinetic_energy_and_motion": "Se 100%"}, {"frequency_cm-1": 177, "symmetry": "A1", "area_percent_of_strongest": null, "kinetic_energy_and_motion": "Te 100%; stretches Mo–Te"}, {"frequency_cm-1": 242, "symmetry": "E", "area_percent_of_strongest": null, "kinetic_energy_and_motion": "Mo 73%, Te 27%; stretches Mo–Te"}, {"frequency_cm-1": 242, "symmetry": "A1", "area_percent_of_strongest": null, "kinetic_energy_and_motion": "Se 100%; stretches Mo–Se"}, {"frequency_cm-1": 245, "symmetry": "A1", "area_percent_of_strongest": null, "kinetic_energy_and_motion": "Se 100%; stretches Mo–Se"}, {"frequency_cm-1": 278, "symmetry": "E", "area_percent_of_strongest": null, "kinetic_energy_and_motion": "Mo 62%, Se 38%; stretches Mo–Se"}, {"frequency_cm-1": 279, "symmetry": "E", "area_percent_of_strongest": null, "kinetic_energy_and_motion": "Mo 62%, Se 38%; stretches Mo–Se"}, {"frequency_cm-1": 296, "symmetry": "A1", "area_percent_of_strongest": null, "kinetic_energy_and_motion": "Mo 73%, Te 27%; stretches Mo–Te"}, {"frequency_cm-1": 346, "symmetry": "A1", "area_percent_of_strongest": null, "kinetic_energy_and_motion": "Mo 62%, Se 38%; stretches Mo–Se"}, {"frequency_cm-1": 347, "symmetry": "A1", "area_percent_of_strongest": null, "kinetic_energy_and_motion": "Mo 62%, Se 38%; stretches Mo–Se"}], "optical_modes_by_where_symmetry_allows_them": {"Raman and infrared": "8A1 + 8E"}, "mean_electronic_permittivity": 13.52}, "structure": {"cell": {"a": 3.378, "c": 20.849}, "sites": [["Mo", "1a", 0, 0, 0], ["Mo", "1a", 0, 0, 0.3601], ["Mo", "1b", "1/3", "2/3", 0.6709], ["Te", "1b", "1/3", "2/3", 0.0891], ["Te", "1b", "1/3", "2/3", 0.9109], ["Se", "1a", 0, 0, 0.5925], ["Se", "1a", 0, 0, 0.7493], ["Se", "1b", "1/3", "2/3", 0.2817], ["Se", "1b", "1/3", "2/3", 0.4384]], "relaxed_in": "r²SCAN+rVV10", "starting_structure": "a calculated one from the Alexandria database"}, "ground_state": {"method": "r²SCAN+rVV10", "program": "dft", "energy_above_hull_meV_per_atom": 37, "magnetic_order": "none"}, "notes_on_the_results": {"notes": ["In r²SCAN+rVV10 the least direct gap is only 0.66 eV, under our limit of 0.7 eV, below which a response of third order depends strongly on the gap, and may not be converged. So the lines' areas are unsettled, and nothing that rests on them counts as a value.", "Its lines under 50 cm⁻¹ aren't counted among the strongest, in the shares or in the efficiencies. They lie close to the laser's own line, and their areas go nearly as the inverse square of an unsure frequency. As calculated, and in percent of the strongest line above 50 cm⁻¹, those areas are 30 at 4, 5 at 21, 4 at 30 and under 1 at 37 cm⁻¹.", "By the unsettled areas, the line of largest area above 50 cm⁻¹, at 177 cm⁻¹ and of symmetry A1, has an efficiency of 8740 × 10⁻⁹ per cm and steradian, and 75% of the area of all the transverse lines above 50 cm⁻¹. Together, they have 11582 × 10⁻⁹ per cm and steradian.", "In the vibration at 177 cm⁻¹, with the largest move of an atom taken as 0.1 Å, the first-order changes of length include +0.07 Å for Mo–Te (2.69 Å long).", "For the three strongest lines above 50 cm⁻¹ by the unsettled areas, the sites with at least 15% of the kinetic energy are: Te2 (50%) and Te1 (50%) in the A1 line at 177 cm⁻¹; Se1 (25%), Se4 (25%), Se2 (25%) and Se3 (24%) in the A1 line at 245 cm⁻¹; Mo3 (61%), Se1 (19%) and Se2 (18%) in the E line at 278 cm⁻¹. An element's sites are numbered in the structure's order.", "With a least direct gap of only 0.66 eV in r²SCAN+rVV10, the Raman strengths are rough, and in our test a gap of 1.2 eV gave ZnO the wrong strongest line. They grow fast as a gap narrows, so any error in the gap shows in them, and a laser of 2.33 eV that is near the real gap, or above it, gives other strengths, by resonance.", "The lowest frequency is too near zero to tell whether the crystal would distort, since for such a vibration a real one under 20 cm⁻¹ can't be told from an imaginary one.", "The remaining notes are on the crystal's structure and ground state.", "In a separate calculation of its elastic constants at 0 K, a strain lowered the structure's energy, so it came out mechanically unstable. These values are for it undistorted."]}, "run_times": {"this_property": ["r²SCAN+rVV10 finite-difference Γ-point phonons with their ground state (9 atoms, 242 k-points): 2.9 min on 16 vCPUs (Intel Xeon).", "r²SCAN DFPT permittivity and Born charges with their ground state (9 atoms, 242 k-points, further k-points of its own for the field's response): 64 s on 16 vCPUs (Intel Xeon).", "r²SCAN DFPT Raman tensors and χ⁽²⁾ with their ground state (9 atoms, 98 k-points, 588-point k-mesh for the density and further k-points of its own for the field's response): 10 min on 16 vCPUs (Intel Xeon).", "Together these used 3.8 vCPU-hours."]}}